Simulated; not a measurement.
{"formula": "HfS2", "space_group": "P-3m1", "property": "point defect", "of": {"defect": "Al on Hf's site"}, "method": {"name": "r²SCAN+rVV10 supercell at one k-point, searched from several starting structures in PBEsol, corrected for its size, and set against HSE06's band edges", "program": "VASP 6.6.1, with our DFT code for the band edges and the permittivity, and pydefect 0.10.1 for the correction", "known_error": "Twenty-four acceptors' levels were 0.26 eV from measured ones on average, and mostly too deep, and localised holes were up to 0.8 eV too deep; formation energies were 0.5 eV off for Schottky and Frenkel pairs, nearly all in halides, and a like calculation of neutral oxygen vacancies was 0.8 eV off."}, "notes": ["Charges from +1 to −1 were calculated, in a supercell of 54 atoms whose images lie 10.9 Å apart. There, at one mean-value k-point, away from Γ, VASP relaxed nine defect structures with PBEsol, and then, with r²SCAN+rVV10, the best at each charge that the defect held. A relaxation stops, often at its first step in the second functional, once it is predicted to gain under 4 meV more in the first or 8 meV in the second, and that gain is counted. One that runs out of steps may have up to 50 meV left. The size correction (after Kumagai and Oba) uses a static permittivity of 5 to 36 by axis.", "Only the nearest neighbours are listed, so longer bonds may be left out.", "The remaining notes are on the crystal's structure and ground state.", "The gap in r²SCAN+rVV10 is typically 20 to 30% too narrow, by our tests."], "caution": "Some of these results are doubtful; see the notes after them.", "structure": {"cell": {"a": 3.63, "c": 5.88}, "sites": [["Hf", "1a", 0, 0, 0], ["S", "2d", "1/3", "2/3", 0.2445]], "relaxed_in": "r²SCAN+rVV10", "starting_structure": "a calculated one from the Materials Project"}, "values": {"host_band_gap_eV": 1.86, "stable_charges": [0, -1], "further_charges_may_be_stable": true, "transition_levels": [{"charges": "0/-1", "above_valence_band_eV": null, "below_conduction_band_eV": null}], "formation_energy_with_fermi_level_at_valence_band_top_eV": {"+1": 1.54, "0": null, "-1": 1.72}, "formation_energy_with_fermi_level_in_mid_gap_eV": 0.79, "growth_for_these_energies": {"favours_the_defect": "most", "chemical_potentials_from_elements_at_0_K_eV": {"Al": -2.92, "Hf": -5.11}, "in_equilibrium_with": ["solid HfS₃ from the Materials Project", "solid Al₂S₃ from the Materials Project"]}, "unpaired_electrons": {"0": 1, "-1": 0}}, "ground_state": {"method": "r²SCAN+rVV10", "program": "our DFT code", "energy_above_hull_meV_per_atom": 0, "magnetic_order": "none"}, "notes_on_the_results": {"notes": ["Aligned by the mean electrostatic potential, HSE06's valence-band top lies 0.30 eV below r²SCAN+rVV10's, and its conduction-band bottom 0.20 eV above r²SCAN+rVV10's, whose gap is 1.35 eV with the supercell's settings. These values leave out spin–orbit coupling, which hardly changes the ground state's gap. Unless it is said below, a deep level stays put while those edges move, so its depth changes by that edge's shift.", "With r²SCAN+rVV10, VASP also ran the states that are stable or nearly so in a larger supercell, of 108 atoms whose images lie 13.9 Å apart, but at a charge of 0, a carrier that was held in the first cell didn't stay localised there. So they all keep the first cell's energies, of which that state's is less sure than usual.", "It isn't known whether the defect can turn positive.", "At a charge of −1, it has 6 S at 2.46 Å, where Hf had 6 S at 2.54 Å. At a charge of 0 the defect has the localised hole. It is shared by two S, which close from 3.44 to 3.09 Å and hold 35% and 30% of its orbital.", "At a charge of +1 it or the atoms near it can rearrange, but the best such structure that was found misses being stable by 0.01 eV where it comes nearest: it has 6 S at 2.29 to 2.51 Å, where Hf had 6 S at 2.54 Å, and lies 0.5 Å off the site.", "The following capture's numbers are only for information, and aren't settled, since the energy of one of its two charges isn't. At a charge of 0 the defect can capture an electron from the conduction-band bottom, which frees 1.67 eV. The atoms then move, by 3.9 amu^½ Å in mass-weighted distance, and give 0.64 eV to phonons, so the emission peaks at 1.03 eV. Of that relaxation, 0.19 eV is the correction for the cell's size, mostly for the ions' polarisation beyond it. The motion and its forces are only those within the cell. By the forces that set off that motion, the phonons' mean energy is 28 meV, and so the Huang–Rhys factor is 23. That makes the band 0.31 eV wide at half its height in the cold, and 0.45 eV at 300 K. The two states' parabolas cross 0.41 eV up, which is the classical barrier to capture without light. Any error in HSE06's gap passes into these energies.", "At a charge of 0 the hole was trapped only in the first supercell, so it may be shallow, and that charge's energy and levels aren't settled.", "These numbers aren't settled, and are only for information. With the Fermi level at the valence-band top, the formation energy came out at 1.54 eV at a charge of 0. A localised carrier's energy is from an orbital of the distorted cell without it, and moves with its band edge from r²SCAN to HSE06. Counted from the valence-band top, the runs put the level (0/−1) at 0.19 eV.", "With the Fermi level less than 0.14 eV below the conduction-band bottom its energy is below zero, so it would form until it had pushed the Fermi level back.", "The remaining notes are on the crystal's structure and ground state.", "Only estimates put some other structures of this formula higher, so one may still be lower. They rest on stored DFT results in our DFT code's r²SCAN, shifted by a fit to the scale of our DFT code's r²SCAN+rVV10. Only the shift depends on structures that a learned potential relaxed."]}, "run_times": {"this_property": ["Our DFT code, r²SCAN single point, 2 runs (3 atoms): 3 s (196 k-points) and 5 s (700 k-points) on 4 vCPUs (AMD EPYC).", "Our DFT code, r²SCAN single point with band energies, 3 runs (3 atoms): from 4 s (320 k-points, bands at 4 k-points) to 6 s (196 k-points, bands at 119 k-points) on 4 vCPUs (AMD EPYC), summing to 15 s.", "Our DFT code, HSE06 single point with band energies (3 atoms, 288 k-points, bands at 4 k-points): 27 s on 16 vCPUs (AMD EPYC).", "Our DFT code, r²SCAN DFPT Γ-point phonons, permittivity and Born charges with their ground state (3 atoms, 288 k-points, 288-point k-mesh for the density and further k-points of its own for the field's response): 22 s on 4 vCPUs (AMD EPYC).", "pydefect, finite-size charge corrections, 15 runs: 2 to 5 s each on 4 vCPUs (AMD EPYC), summing to 44 s.", "Its runs, timed or not, include those on the perfect crystal, and any on an element, but not those behind its hull of competing phases."]}}